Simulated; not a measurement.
{"formula": "Li8OBr3Cl3", "space_group": "R-3m", "property": "orbital make-up of the electronic states", "method": {"name": "r²SCAN, with Löwdin's projections of the states", "program": "our DFT code", "known_error": "In our tests on 61 crystals, our DFT code and VASP agreed within 0.05 eV on a centre and 1 point on a share nine times in ten, but another choice of orbitals often changes a share by 10 to 60% of itself, and typically moves a centre by 0.1 eV, or by 0.3 for an early metal's d and 0.7 for a metal's p."}, "notes": ["Our DFT code projects the states on free atoms' orbitals, made orthogonal by Löwdin's method, and our own script averages over energy, so counts and shares are approximate.", "A shell's centre is the mean energy of the middle 80% of its filled states, over all its element's atoms, and its marks are the means around their 10% and 90% points. Its count includes its share of the bonds, so a formally empty shell has one too.", "What a shell has below the lowest energy that is counted, as in the 2s bands of N, O and F, is left out, so its count can be short.", "Energies are from the valence-band top, and states are counted down to −12 eV. A shell may have gaps between its marks, so its centre is a mean and needn't be a level. Weight in a distant band can pull a mark far out, and the centre too.", "The shares of the highest filled and the lowest empty state are means over any states that are degenerate with them. Those within 0.3 eV can differ, since a flatter band nearby can outweigh that state.", "These states are calculated without spin–orbit coupling, which would split Br 4p.", "The remaining notes are on the crystal's structure and ground state.", "The gap in r²SCAN is typically 20 to 30% too narrow, by our tests."], "caution": "Some of these results are doubtful; see the notes after them.", "values": {"filled_shells": {"O 2p": {"electrons_per_atom": 5.6, "centre_eV": -0.74, "lower_mark_eV": -1.7, "upper_mark_eV": -0.4}, "Br 4p": {"electrons_per_atom": 5.7, "centre_eV": -1.46, "lower_mark_eV": -2.9, "upper_mark_eV": -0.3}, "Cl 3p": {"electrons_per_atom": 5.8, "centre_eV": -2.19, "lower_mark_eV": -3.2, "upper_mark_eV": -1.1}}, "shares_within_0.3_eV_of_the_valence_band_top_percent": {"Br 4p": 83, "O 2p": 12, "Cl 3p": 4, "the rest": 1}, "shares_within_0.3_eV_of_the_conduction_band_bottom_percent": {"Br 4p": 1, "Cl 3p": 1, "the rest": 99}, "shares_of_the_highest_filled_state_percent": {"Br 4p": 86, "O 2p": 10, "Cl 3p": 3, "the rest": 1}, "shares_of_the_lowest_empty_state_percent": {"the rest": 100}}, "structure": {"cell": {"a": 7.252, "c": 18.1}, "sites": [["Li", "6c", 0, 0, 0.2564], ["Li", "18h", 0.1273, 0.8727, 0.061], ["O", "3a", 0, 0, 0], ["Br", "9d", 0.5, 0, 0.5], ["Cl", "9e", 0.5, 0, 0]], "relaxed_in": "r²SCAN", "starting_structure": "a calculated one from the Alexandria database"}, "ground_state": {"method": "r²SCAN", "program": "our DFT code", "energy_above_hull_meV_per_atom": 36, "magnetic_order": "none"}, "notes_on_the_results": {"notes": ["The rest of the states lies in shells that aren't named, such as most elements' outer s, or in no orbital, as between the atoms. At the conduction-band bottom it is so large that the named shells are a poor description. Most metals' empty p shells aren't projected on, so their neighbours' counts and shares take in part of that weight."]}, "run_times": {"this_property": ["Our DFT code, r²SCAN single point with density of states (15 atoms, 5×5×5 k-mesh, 10×10×10 k-mesh for the density of states): 24 s on 16 vCPUs (Intel Xeon)."]}}